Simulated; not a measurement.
{"formula": "Mg2Ag6Ga3", "space_group": "P-1", "property": "orbital make-up of the electronic states", "method": {"name": "r²SCAN, with Löwdin's projections of the states", "program": "our DFT code", "known_error": "In our tests on 61 crystals, our DFT code and VASP agreed within 0.05 eV on a centre and 1 point on a share nine times in ten, but another choice of orbitals often changes a share by 10 to 60% of itself, and typically moves a centre by 0.1 eV, or by 0.3 for an early metal's d and 0.7 for a metal's p."}, "notes": ["Our DFT code projects the states on free atoms' orbitals, made orthogonal by Löwdin's method, and our own script averages over energy, so counts and shares are approximate.", "A shell's centre is the mean energy of the middle 80% of its filled states, over all its element's atoms, and its marks are the means around their 10% and 90% points. Its count includes its share of the bonds, so a formally empty shell has one too.", "Energies are from the Fermi level, and states are counted down to −12 eV, or −17 for Ga 4s and Ga 4p. A shell may have gaps between its marks, so its centre is a mean and needn't be a level. Weight in a distant band can pull a mark far out, and the centre too.", "Densities of states are of both spins, and are converged to about 5%, except beside narrow peaks and in dips. Those at the Fermi level are averaged over about 0.1 eV, so beside a steep edge they take in its tail.", "The rest of the states lies in shells that aren't named, such as most elements' outer s, or in no orbital, as between the atoms. Most metals' empty p shells aren't projected on, so their neighbours' counts and shares take in part of that weight."], "values": {"filled_shells": {"Ag 4d": {"electrons_per_atom": 9.8, "centre_eV": -5.39, "lower_mark_eV": -6.5, "upper_mark_eV": -4.2}, "Ga 4s": {"electrons_per_atom": 1.5, "centre_eV": -6.44, "lower_mark_eV": -9.1, "upper_mark_eV": -1.5}, "Ga 4p": {"electrons_per_atom": 2.8, "centre_eV": -3.22, "lower_mark_eV": -6.8, "upper_mark_eV": -0.6}}, "states_at_the_fermi_level_per_eV_per_atom": 0.24, "mean_states_per_eV_per_atom_in_ranges_from_the_fermi_level": {"−1.5 to 0 eV": 0.3, "−0.3 to 0 eV": 0.25, "0 to 0.3 eV": 0.22, "0 to 1.5 eV": 0.25}, "shares_at_the_fermi_level_percent": {"Ga 4p": 47, "Ag 4d": 10, "Ga 4s": 9, "the rest": 34}, "states_at_the_fermi_level_per_eV_per_atom_of_its_element": {"Ag 4d": 0.043, "Ga 4s": 0.083, "Ga 4p": 0.42}}, "structure": {"cell": {"a": 5.003, "b": 6.79, "c": 6.961, "alpha": 107.38, "beta": 109.07, "gamma": 106.07}, "sites": [["Mg", "2i", 0.2735, 0.7731, 0.6818], ["Ag", "2i", 0.2475, 0.0831, 0.4454], ["Ag", "2i", 0.2775, 0.4451, 0.2891], ["Ag", "2i", 0.305, 0.7566, 0.0965], ["Ga", "1a", 0, 0, 0], ["Ga", "2i", 0.2037, 0.3622, 0.7922]], "relaxed_in": "r²SCAN", "starting_structure": "a calculated one from the Alexandria database"}, "ground_state": {"method": "r²SCAN", "program": "our DFT code", "energy_above_hull_meV_per_atom": 32, "magnetic_order": "none"}, "notes_on_the_results": {"notes": ["Within 1.5 eV of the Fermi level the density of states, per eV and atom and averaged over about 0.1 eV, is highest (0.33) at −1.30 eV. Within 1.5 eV of the Fermi level it is lowest (0.21) at +0.25 eV."]}, "run_times": {"this_property": ["Our DFT code, r²SCAN single point with density of states (11 atoms, 288 k-points, 1,815-point k-mesh for the density of states): 80 s on 16 vCPUs (AMD EPYC)."]}}